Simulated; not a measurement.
{"formula": "NaLuS2", "space_group": "R-3m", "property": "relaxed structure and ground state", "method": {"name": "vdW-DF3-opt2", "program": "VASP 6.6.1", "in_general": "The crystal is relaxed with density functional theory in VASP, a plane-wave PAW code, using vdW-DF3-opt2, a nonlocal van der Waals functional, with spin. DFT starts from a learned potential's guess (PET-MAD or PET-OMat) where that lies near the starting structure, and from the starting structure too where the guess goes far. A few collinear magnetic orders are tried wherever a moment survives, and the relaxation keeps the starting symmetry unless such an order lowers it. All this is at 0 K, for perfectly ordered crystals, without zero-point energy, spin–orbit coupling or a Hubbard U. VASP gives the energies, forces and stresses, and our own optimiser moves the atoms and the cell, with the stress corrected for the finite cutoff."}, "values": {"volume_Å3_per_atom": 21.28, "density_g_per_cm3": 5.11, "formation_energy_eV_per_atom": -1.916, "band_gap_eV": 2.15, "least_direct_gap_eV": 3.12, "magnetic_order": "none"}, "structure": {"cell": {"a": 3.869, "c": 19.704}, "sites": [["Na", "3a", 0, 0, 0], ["Lu", "3b", 0, 0, 0.5], ["S", "6c", 0, 0, 0.2421]], "relaxed_in": "vdW-DF3-opt2", "starting_structure": "a measured one from the Crystallography Open Database", "before_relaxation": {"space_group": "R-3m", "cell": {"a": 3.891, "c": 19.85}, "sites": [["Na", "3a", 0, 0, 0], ["Lu", "3b", 0, 0, 0.5], ["S", "6c", 0, 0, 0.2415]]}}, "measured": ["Measured at 300 K: a = 3.891 Å and c = 19.850 Å (Fábry et al., Acta Crystallographica C, 2014; COD 2019541). The relaxed volume is 1.9% smaller. In the measured cell, the relaxed fractional coordinates put every atom within 0.02 Å of its measured place."], "notes_on_the_results": {"notes": ["Relaxed NaLuS₂: space group R-3m, 4 atoms in the primitive cell, 21.28 Å³ per atom, 5.11 g/cm³", "Neighbours: Na has 6 S at 2.87 Å [NaS₆ octahedron, angles 85 to 95°]. Lu has 6 S at 2.68 Å [LuS₆ octahedron]. S has 3 Lu at 2.68 Å and 3 Na at 2.87 Å. The shortest Na–Na distance is 3.87 Å, Lu–Lu 3.87 Å and Na–Lu 3.97 Å.", "Formation energy: −1.916 eV per atom, from bcc Na (space group Im-3m), hcp Lu (space group P6_3/mmc) and orthorhombic S₈ (space group Fddd).", "Magnetism: no moments survive from a start with parallel spins.", "Band gap (vdW-DF3-opt2): 2.15 eV, indirect, from Γ to the zone-boundary point k = (0, 0.5, 1). The least direct gap is 3.12 eV, at the zone-boundary point k = (0, 0.5, 1). Here k is in the reciprocal axes of the conventional cell."]}, "run_times": {"this_calculation": ["VASP, vdW-DF3-opt2 single point, 2 runs (4 atoms): 20 s (64 k-points, spin-polarised, light settings) and 28 s (256 k-points) on 16 vCPUs (Intel Xeon).", "The learned potential PET-OMat, finite-difference Hessian to precondition DFT's relaxation (4 atoms): 11 s on 4 vCPUs (Intel Xeon).", "VASP, vdW-DF3-opt2 relaxation (4 atoms, 64 k-points, 3 steps): 57 s on 16 vCPUs (Intel Xeon).", "VASP, vdW-DF3-opt2 single point with band energies (4 atoms, 108 k-points, bands at 96 k-points): 36 s on 16 vCPUs (Intel Xeon).", "Together these used 38 vCPU-minutes."]}}